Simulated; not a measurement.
{"formula": "Mn6Sn2CN", "space_group": "P4/mmm", "property": "Bader charges", "method": {"name": "r²SCAN, with Bader's analysis of the density", "program": "our DFT code", "known_error": "In our tests on over 100 crystals, our DFT code's and VASP's mean charges of an element differed by 0.01 e in the median, and by about 0.3 e at most, in perchlorates, where our DFT code's match a calculation with all the electrons."}, "notes": ["A Bader charge is not an oxidation state: in a salt it's usually smaller, and in an alloy it also counts how the atoms share the space.", "Our own script averages the atoms' charges, and gives any maximum of the density on a bond between two like atoms of a non-metal or metalloid to those atoms.", "Electrons between the atoms, as in an electride, count as an atom's unless the density has a maximum there.", "The values leave out spin–orbit coupling.", "The remaining notes are on the crystal's structure and ground state.", "A non-collinear magnetic order, of which none was calculated, may be lower.", "r²SCAN can give a metal moments that are too large, or that the real one lacks, and can choose the wrong order.", "r²SCAN's large moments on Mn made several metals' volumes over 5% too large in our tests."], "caution": "The crystal's structure or ground state is in some doubt; see the notes after the results.", "values": {"mean_charges_e": {"Mn": 0.78, "Sn": -0.66, "C": -1.69, "N": -1.67}, "mean_basin_volumes_Å3": {"Mn": 11.6, "Sn": 23.6, "C": 11.3, "N": 10.7}}, "structure": {"cell": {"a": 4.158, "c": 8.027}, "sites": [["Mn", "2e", 0, 0.5, 0.5], ["Mn", "2f", 0, 0.5, 0], ["Mn", "2g", 0, 0, 0.2496], ["Sn", "2h", 0.5, 0.5, 0.2469], ["C", "1a", 0, 0, 0], ["N", "1b", 0, 0, 0.5]], "relaxed_in": "r²SCAN", "starting_structure": "a calculated one, made by putting other elements into a structure from the Materials Project or the Crystallography Open Database and relaxing it with the learned potential PET-OMat"}, "ground_state": {"method": "r²SCAN", "program": "our DFT code", "energy_above_hull_meV_per_atom": 0, "magnetic_order": "antiferromagnetic"}, "notes_on_the_results": {"notes": ["The remaining notes are on the crystal's structure and ground state.", "In its magnetic order, a distortion shifts atoms by up to 0.09 Å, which is averaged out in the structure that is given."]}, "run_times": {"this_property": ["Our DFT code, r²SCAN single point with Bader charges (10 atoms, 600 k-points, spin-polarised): 54 s on 16 vCPUs (AMD EPYC)."]}}